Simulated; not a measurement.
{"formula": "RhZn5", "space_group": "Cmmm", "property": "Bader charges", "method": {"name": "r²SCAN, with Bader's analysis of the density", "program": "our DFT code", "known_error": "In our tests on over 100 crystals, our DFT code's and VASP's mean charges of an element differed by 0.01 e in the median, and by about 0.3 e at most, in perchlorates, where our DFT code's match a calculation with all the electrons."}, "notes": ["Sites are numbered by element in the order of the structure's list, and are given only where an element's atoms differ by 0.05 e or more.", "A Bader charge is not an oxidation state: in a salt it's usually smaller, and in an alloy it also counts how the atoms share the space.", "Our own script averages the atoms' charges, and gives any maximum of the density on a bond between two like atoms of a non-metal or metalloid to those atoms.", "Electrons between the atoms, as in an electride, count as an atom's unless the density has a maximum there."], "structure": {"cell": {"a": 3.778, "b": 11.633, "c": 3.723}, "sites": [["Rh", "2a", 0, 0, 0], ["Zn", "2c", 0.5, 0, 0.5], ["Zn", "4i", 0, 0.3362, 0], ["Zn", "4j", 0, 0.1656, 0.5]], "relaxed_in": "r²SCAN", "starting_structure": "a calculated one from the Alexandria database"}, "values": {"mean_charges_e": {"Rh": -0.7, "Zn": 0.14}, "charges_of_unlike_sites_e": {"Zn1": 0.29, "Zn2": 0.14, "Zn3": 0.07}, "mean_basin_volumes_Å3": {"Rh": 17.5, "Zn": 12.9}}, "ground_state": {"method": "r²SCAN", "program": "our DFT code", "energy_above_hull_meV_per_atom": 39, "magnetic_order": "none"}, "notes_on_the_results": {"notes": ["The remaining notes are on the crystal's structure and ground state.", "Another structure of this formula, one from Alexandria in space group Immm, lies 9 meV per atom below the crystal."]}, "run_times": {"this_property": ["Our DFT code, r²SCAN single point with Bader charges (6 atoms, 1,080 k-points): 31 s on 4 vCPUs (Intel Xeon)."]}}